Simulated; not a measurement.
{"formula": "Ag2HgSiS4", "space_group": "I-42m", "property": "point defect", "of": {"defect": "S vacancy"}, "method": {"name": "r²SCAN supercell at one k-point, searched from several starting structures in PBEsol, corrected for its size, and set against HSE06's band edges", "program": "VASP 6.6.1, with our DFT code for the band edges and the permittivity, and pydefect 0.10.1 for the correction", "known_error": "Seven anion vacancies' levels were 0.6 eV from measured ones on average; formation energies were 0.5 eV off for Schottky and Frenkel pairs, nearly all in halides, and a like calculation of neutral oxygen vacancies was 0.8 eV off."}, "notes": ["Charges from +2 to 0 were calculated, in a supercell of 48 atoms whose images lie 10.5 Å apart. There, at one mean-value k-point, away from Γ, VASP relaxed eight defect structures with PBEsol, and then, with r²SCAN, the best at each charge that the defect held. A relaxation stops, often at its first step in the second functional, once it is predicted to gain under 4 meV more in the first or 8 meV in the second, and that gain is counted. One that runs out of steps may have up to 50 meV left. The size correction (after Kumagai and Oba) uses a static permittivity of 9.4 to 15.1 by axis.", "Only the nearest neighbours are listed, so longer bonds may be left out.", "The remaining notes are on the crystal's structure and ground state.", "r²SCAN puts Cu's and Ag's filled d levels too high, so such a compound's gap is typically 0.6 to 1.1 eV too narrow, and can close."], "caution": "Some of these results are doubtful; see the notes after them.", "structure": {"cell": {"a": 5.567, "c": 11.573}, "sites": [["Ag", "4d", 0, 0.5, 0.25], ["Hg", "2a", 0, 0, 0], ["Si", "2b", 0, 0, 0.5], ["S", "8i", 0.2155, 0.2155, 0.3873]], "relaxed_in": "r²SCAN", "starting_structure": "a calculated one, made by putting other elements into a structure from the Materials Project or the Crystallography Open Database and relaxing it with the learned potential PET-OMat"}, "values": {"host_band_gap_eV": 1.53, "stable_charges": null, "transition_levels": [{"charges": "+2/0", "above_valence_band_eV": 0.58, "below_conduction_band_eV": 0.95}], "formation_energy_with_fermi_level_at_valence_band_top_eV": {"+2": 0.33, "+1": 1.46, "0": 1.5}, "formation_energy_with_fermi_level_in_mid_gap_eV": 1.5, "growth_for_these_energies": {"favours_the_defect": "most", "chemical_potentials_from_elements_at_0_K_eV": {"S": -0.48}, "in_equilibrium_with": ["elemental Hg", "solid HgS from the Materials Project"]}, "opposite_growth": {"chemical_potentials_from_elements_at_0_K_eV": {"S": 0.0}, "in_equilibrium_with": ["elemental S"], "adds_to_formation_energy_eV": 0.48}}, "ground_state": {"method": "r²SCAN", "program": "our DFT code", "energy_above_hull_meV_per_atom": 10, "magnetic_order": "none"}, "notes_on_the_results": {"notes": ["Aligned by the mean electrostatic potential, HSE06's valence-band top lies 0.49 eV below r²SCAN's, and its conduction-band bottom 0.24 eV above r²SCAN's, whose gap is 0.80 eV with the supercell's settings. These values leave out spin–orbit coupling, which hardly changes the ground state's gap. Unless it is said below, a deep level stays put while those edges move, so its depth changes by that edge's shift.", "The level (+2/0) takes more than one electron at once (negative U), and there the charge +1 lies 0.54 eV higher.", "At a charge of +2, its nearest Si (at first 2.14 Å away) moves about 0.7 Å outwards, its 2 nearest Ag (at first 2.54 Å away) move about 0.7 Å outwards, and its nearest Hg (at first 2.59 Å away) moves about 0.65 Å outwards. At a charge of 0, one Hg atom nearby moves 1.5 Å towards the site, and then has 1 Si at 2.51 Å and 2 S at 2.85 Å.", "These energies put the crystal 2 meV per atom above its competing phases of other formulas, which is within the functional's error, so it is taken as level with them, which narrows the chemical potentials' range or fixes them.", "No run was made at a negative charge, since the search stops where PBEsol shows no level of the defect's own for more electrons, so such a state isn't ruled out.", "A separate search, for the crystal's doping limits, found this defect lower, with a formation energy at the valence-band top of 2.87 eV at a charge of −1. So which charges are stable isn't settled, nor is any level or energy that this undercuts.", "These numbers aren't settled, and are only for information. The charges that came out stable are +2 and 0.", "The remaining notes are on the crystal's structure and ground state.", "The crystal lies 10 meV per atom above another structure of this formula, one built by analogy with a form of Cu₂HgSiS₄, in space group Pmn2_1."]}, "run_times": {"this_property": ["Our DFT code, HSE06 single point with band energies (8 atoms, 75 k-points, bands at 3 k-points): 37 s on 16 vCPUs (AMD EPYC).", "Our DFT code, r²SCAN single point with band energies (8 atoms, 147 k-points, bands at 4 k-points): 7 s on 4 vCPUs (AMD EPYC).", "Our DFT code, r²SCAN DFPT Γ-point phonons, permittivity and Born charges with their ground state (8 atoms, 147 k-points, 8×8×8 k-mesh for the density and further k-points of its own for the field's response): 43 s on 16 vCPUs (AMD EPYC).", "Our DFT code, r²SCAN DFPT Γ-point phonons with their ground state (8 atoms, 600 k-points): 47 s on 16 vCPUs (AMD EPYC).", "pydefect, finite-size charge corrections, 8 runs: 2 to 3 s each on 4 vCPUs (Intel Xeon), summing to 21 s.", "Its runs, timed or not, include those on the perfect crystal, and any on an element, but not those behind its hull of competing phases."]}}